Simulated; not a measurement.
{"formula": "DyPSe3S", "space_group": "P-1", "property": "point defect", "of": {"defect": "interstitial S"}, "method": {"name": "HSE06 supercell at one k-point, with the atoms held where r²SCAN+rVV10 left them after a search in PBEsol, and corrected for its size", "program": "VASP 6.6.1, with our DFT code for the band gap and the permittivities, and pydefect 0.10.1 for the correction"}, "notes": ["Charges from +2 to −2 were calculated, in a supercell of 48 atoms whose images lie 11.0 Å apart. There, at one mean-value k-point, away from Γ, VASP relaxed 16 defect structures with PBEsol, and then, with r²SCAN+rVV10, the best at each charge that the defect held. A relaxation stops, often at its first step in the second functional, once it is predicted to gain under 4 meV more in the first or 8 meV in the second, and that gain is counted. One that runs out of steps may have up to 50 meV left. The size correction (after Kumagai and Oba) uses a static permittivity of 5.5 to 10.9 by axis.", "Each charge's spin was chosen at a k-point that splits degenerate levels, and in PBEsol unless another came close there, so a higher one may be the true one. Only its likeliest places were calculated, so a lower one may have been missed. Only the nearest neighbours are listed, so longer bonds may be left out.", "The remaining notes are on the crystal's structure and ground state.", "Dy is calculated as trivalent, with its 4f electrons held in the core, so their moment and levels are left out. Its PAW file is pslibrary's, regenerated with an added f projector that was set by agreement with VASP.", "The gap in r²SCAN+rVV10 is typically 20 to 30% too narrow, by our tests."], "caution": "Some of these results are doubtful; see the notes after them.", "structure": {"cell": {"a": 6.641, "b": 6.8, "c": 7.163, "alpha": 84.93, "beta": 88.43, "gamma": 80.18}, "sites": [["Dy", "2i", 0.2116, 0.1968, 0.0656], ["P", "2i", 0.3076, 0.7705, 0.7989], ["Se", "2i", 0.0737, 0.0423, 0.7344], ["Se", "2i", 0.1222, 0.5321, 0.7683], ["Se", "2i", 0.4267, 0.2612, 0.3841], ["S", "2i", 0.3951, 0.7777, 0.073]], "relaxed_in": "r²SCAN+rVV10", "starting_structure": "a calculated one from the Open Quantum Materials Database"}, "values": {"host_band_gap_eV": 2.12, "stable_charges": [2, 1, 0], "transition_levels": [{"charges": "+2/+1", "above_valence_band_eV": 0.13, "below_conduction_band_eV": 2.0}, {"charges": "+1/0", "above_valence_band_eV": 0.19, "below_conduction_band_eV": 1.94}]}, "ground_state": {"method": "r²SCAN+rVV10", "program": "our DFT code", "energy_above_hull_meV_per_atom": 12, "magnetic_order_without_4f_moments": "none"}, "notes_on_the_results": {"notes": ["VASP then ran HSE06 on three of the defect's structures and on the perfect cell, with the atoms held. Those are the states that were stable in r²SCAN or might become so, and the hybrid hasn't tested any other charge. The valence-band top is the perfect cell's highest level, moved by r²SCAN's step from its k-point to the true top, and the gap of 2.1 eV is HSE06's by our DFT code. The 4f electrons of Dy are held in the core, so any band edge, level or trapping that they would bring is left out.", "As the Fermi level rises through the gap, the defect's charge goes from +2 to +1, then 0. (+2/+1) lies 0.13 eV above the valence-band top and 2.00 eV below the conduction-band bottom. (+1/0) lies 0.19 eV above the valence-band top and 1.94 eV below the conduction-band bottom. No negative state was found to be stable in the gap.", "Counting from the valence-band top, the study from r²SCAN+rVV10's energies, in the same gap, has (+2/0) at 0.20 eV.", "At a charge of 0, it has 1 S at 2.03 Å and 1 P at 2.09 Å, and one S atom has moved 0.8 Å away from it. At a charge of +1, with one unpaired electron and 78% of the atoms' spin on two Se, it has 1 S at 2.03 Å and 1 P at 2.11 Å, and one S atom has moved 0.8 Å away from it. At a charge of +2, it has 1 S at 2.07 Å and 1 Se at 2.56 Å.", "That near the valence-band top, and at so high a charge, (+2/+1) may not lie in the gap at all, given the error of the correction for the cell's size.", "The charge +1 is stable by only 0.03 eV, which is within this method's error, so it may not be stable at all. In the study in r²SCAN, the last hole at a charge of +1 is bound hardly more deeply, if at all, than one that traps itself in the perfect crystal, which gains 0.25 eV with its self-interaction avoided. So it may belong or pass to the host, and that charge may not be stable."], "on_the_method": {"known_error": "This sort of defect wasn't checked systematically, but donors' levels deeper than 0.1 eV were 0.3 eV from measured ones on average, and anion vacancies' 0.5 eV."}}, "run_times": {"this_property": ["Our DFT code, r²SCAN single point (12 atoms, 36 k-points): 14 s on 4 vCPUs (Intel Xeon).", "Our DFT code, r²SCAN single point (12 atoms, 140 k-points): 19 s on 16 vCPUs (Intel Xeon).", "Our DFT code, r²SCAN single point with band energies, 2 runs (12 atoms, 36 k-points): 10 s (bands at 66 k-points) and 12 s (bands at 126 k-points) on 16 vCPUs (AMD EPYC).", "Our DFT code, r²SCAN single point with band energies, 2 runs (12 atoms): 24 s (36 k-points, bands at 15 k-points) and 33 s (60 k-points, bands at 4 k-points) on 4 vCPUs (Intel Xeon).", "Our DFT code, HSE06 single point with band energies (12 atoms, 36 k-points, bands at 5 k-points): 3.9 min on 16 vCPUs (AMD EPYC).", "Our DFT code, r²SCAN DFPT Γ-point phonons, permittivity and Born charges with their ground state (12 atoms, 48 k-points, 576-point k-mesh for the field's response in a reduced basis): 11 min on 16 vCPUs (AMD EPYC).", "pydefect, finite-size charge corrections, 17 runs: 2 to 4 s each on 4 vCPUs, summing to 59 s.", "Its runs, timed or not, include those on the perfect crystal, and the semilocal search for the defect's structures."]}}